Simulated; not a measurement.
{"formula": "UBr4F", "space_group": "I4/m", "property": "altermagnetism and spin splitting", "method": {"name": "r²SCAN+rVV10", "program": "dft", "known_error": "Its classing of a given order agreed with a second analysis for all 137 antiferromagnets in our tests, so it is as sure as the calculated order and structure."}, "notes": ["These values belong to the calculated collinear order, which may well not be the real one, and another order would have others.", "The values leave out spin–orbit coupling.", "The remaining notes are on the crystal's structure and ground state.", "A partly filled 5f shell has several states in r²SCAN, and a calculation can end in one that is up to 0.1 eV per atom above the lowest, with another gap and another ranking of the magnetic orders.", "The moments on uranium are the spins alone, without the orbital moment, which opposes the spin and is usually as large or larger. The real moments on uranium, and their order, may be quite different, or they may vanish.", "r²SCAN puts the filled 5f levels of uranium too high and the empty ones too low, so the real gap may be much wider than r²SCAN's, as it was by 1.5 to 2 eV in our tests of three dioxides.", "With spin–orbit coupling a gap in r²SCAN+rVV10 is usually too narrow, so it needn't be nearer the real one than the gap without.", "r²SCAN+rVV10 can choose the wrong magnetic order, or give one to a crystal that really has none."], "structure": {"cell": {"a": 9.268, "c": 4.458}, "sites": [["U", "2a", 0, 0, 0], ["Br", "8h", 0.0746, 0.2742, 0], ["F", "2b", 0, 0, 0.5]], "relaxed_in": "r²SCAN+rVV10", "starting_structure": "a calculated one, made by putting other elements into a structure from the Materials Project or the Crystallography Open Database and relaxing it with the learned potential PET-OMat"}, "values": {"is_altermagnet": false, "largest_spin_moment_within_a_sphere_μB": 1.05}, "ground_state": {"method": "r²SCAN+rVV10", "program": "dft", "energy_above_hull_meV_per_atom": 9, "magnetic_order": "antiferromagnetic"}, "notes_on_the_results": {"notes": ["In the calculated order, spins are opposed in all of the U–U pairs at 4.46 Å. The real crystal's pattern can be another.", "It isn't an altermagnet, since a translation takes one spin's atoms to the other's, which makes the two spins' bands the same at every k-point. None of the orders that were searched is one."]}}